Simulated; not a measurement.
{"property": "XPS core-level shifts at a defect", "host": "cubic BN", "formula": "BN", "space_group": "F-43m", "defect": "Si on a site of B next to an interstitial H", "symbol": "Si_B–H_i(0)", "charge": 0, "series": ["Core-level shifts of Si in cubic BN", "Core-level shifts of the host's atoms around a guest on a site of B next to an interstitial H in cubic BN"], "method": "Every value is calculated by DFT, and not measured, in the plane-wave PAW program VASP 6.6.1. The cell has 216 sites, on a lattice from r²SCAN in our DFT code, with one mean-value k-point, a cutoff of 410 eV and the PAW files B_GW, H, N and Si_GW. The start is the lowest state of this charge in an earlier search of many sites, shapes and spins, in r²SCAN and HSE06. Its relaxation is in the meta-GGA r²SCAN, as a closed shell. That state's bonds, charges and core levels are used to choose at most three atoms, within 5.5 Å of the defect. On that structure, r²SCAN, the screened hybrid HSE06 and the GGA PBEsol give each one's binding energy as the difference of two total energies (ΔSCF), without and with a whole core hole. Its electron leaves the cell, the valence electrons relax, and the atoms and the other core electrons are held. The hole has no spin, and there is no spin–orbit coupling. Such an energy holds a constant of the PAW file, so only its shift is given, from a reference in the same supercell. Our own code aligns each cell with the perfect one by its far atoms' core levels, and takes out the potential of a charged defect's images, as Kumagai and Oba's point charges (Phys. Rev. B 89, 195205) in the crystal's calculated static permittivity. Bader charges are from critic2, with the smooth valence density summed in the whole density's basins, so they can differ from all-electron ones. The warm-ups start from neutral atoms' density, which in a charged cell draws a harmless warning from VASP's mixer (BRMIX).", "definitions": "A positive shift is to a higher binding energy. It's that between two peaks of one sample, with one Fermi level, in the limit of few defects. A defect that moves the Fermi level also moves all the peaks together, which isn't counted. A charged defect's own potential is counted, with no screening by free carriers or by a nearby defect of the other sign. The initial-state part is from the Kohn–Sham core level in the ground state, and the screening part is the rest, which is negative where the electrons screen the hole better than at the reference. The final state is the one that an SCF with a closed shell reached, and there are no satellites, widths or intensities. Few atoms lie beside a dilute defect, so a shift doesn't show that its peak could be seen. A small v is a vacancy.", "lab_check": "This method missed its lab check, whose mark was a mean miss of 25%. On 36 shifts of a host's atom with one or two known bonds changed, r²SCAN's mean miss was 0.63 eV, or 56% of the measured shifts' mean size (59% in HSE06 and 52% in PBEsol). Of the 34 that were measured at 0.3 eV or more, it gave 33 the right sign and 1 almost no shift, but it gave the smaller shift of Si–H in silicon the wrong sign. All are lines of O, C, Si, Ge or As, so no metal's line was checked, and none was measured at a lone defect in a bulk crystal. They are of the same bond at a surface, at an interface or in a film, where its strain, screening and charge differ. Our shift was too large in 13 of the 14 where our defect was charged (mostly O–H), and too small in 15 of the 22 where it was neutral. On 6 shifts between two forms of a guest, mostly in heavily doped or implanted samples, r²SCAN's mean miss was 2.55 eV (89%), with every sign right. Most of that miss is from two shifts in SiO₂ between forms of opposite charge, which it made about 2.5 times too large.", "known_error": "In our tests in r²SCAN, a cell about twice as large moved 35 shifts at 16 charged defects by a mean 0.02 eV (1.5% of their mean size) and at most 0.08, and 12 shifts at 6 neutral ones by a mean 0.04 eV (6%) and at most 0.15, at a deep defect in silicon. A cutoff of 600 eV with harder PAW files for the light elements moved 20 shifts by a mean 0.01 eV (0.7%). Like atoms' core levels in the perfect cells differ by up to 0.04 eV, and mostly by under 0.01, so a shift of under 0.1 eV means little. Searching 61 defects again, with three times the random moves, found a lower state at 7 of their 183 stable charges (4%).", "notes": ["H has no core level.", "In our tests on a few gas molecules, the frozen core of this PAW file for Si made Si 2p shifts about 10% larger than all-electron ΔSCF's in PySCF with bonds to F or Cl, and about 20% with bonds to O.", "In our test on one pair of gas molecules, the frozen core of this PAW file for B made the B 1s shift 7% larger than all-electron ΔSCF's in PySCF."], "lines": [{"line": "Si 2p", "atom": "Si1", "which": "the defect's own Si", "neighbours_in_r²SCAN": "1 H at 1.41 Å and 4 N at 1.71 to 1.76 Å", "Bader_charge_in_r²SCAN_e": 3.07, "against": "the line of Si_B(+1) in the same crystal", "shift_eV": {"r²SCAN": -1.8, "HSE06": -1.84, "PBEsol": -1.78}, "agreement_between_methods": "The three methods agree on the sign. They span 0.06 eV, or 3% of their mean size.", "parts_in_r²SCAN_eV": {"initial_state": -1.57, "screening": -0.23}, "alignment_and_images_included_in_r²SCAN_eV": -0.5, "reference_sites_in_r²SCAN": [{"neighbours": "4 N at 1.68 Å", "Bader_charge_e": 3.08}]}, {"line": "N 1s", "atom": "N6", "which": "the N whose bonds the defect changes most, or one of several such, which is on or near a site of its own, 1.7 Å from the nearest part of the defect", "neighbours_in_r²SCAN": "3 B at 1.52 to 1.60 Å and 1 Si at 1.71 Å", "Bader_charge_in_r²SCAN_e": -2.26, "against": "the line of N in the perfect crystal", "shift_eV": {"r²SCAN": -0.24, "HSE06": -0.27, "PBEsol": -0.24}, "agreement_between_methods": "The three methods agree on the sign. They span 0.03 eV, or 12% of their mean size.", "parts_in_r²SCAN_eV": {"initial_state": -0.22, "screening": -0.02}, "alignment_and_images_included_in_r²SCAN_eV": 0.11, "reference_sites_in_r²SCAN": [{"neighbours": "4 B at 1.56 Å", "Bader_charge_e": -2.19}]}, {"line": "B 1s", "atom": "B4", "which": "of the B at and around the defect, the one with the largest initial-state shift, which is on or near a site of its own, 1.6 Å from the nearest part of the defect", "neighbours_in_r²SCAN": "4 N at 1.57 to 1.60 Å", "Bader_charge_in_r²SCAN_e": 2.19, "against": "the line of B in the perfect crystal", "shift_eV": {"r²SCAN": 0.25, "HSE06": 0.29, "PBEsol": 0.24}, "agreement_between_methods": "The three methods agree on the sign. They span 0.05 eV, or 19% of their mean size.", "parts_in_r²SCAN_eV": {"initial_state": 0.37, "screening": -0.12}, "alignment_and_images_included_in_r²SCAN_eV": 0.11, "reference_sites_in_r²SCAN": [{"neighbours": "4 N at 1.56 Å", "Bader_charge_e": 2.19}]}], "structure_in_r²SCAN": {"shape": "One Si lies on a 4-fold site of B, with 1 H at 1.41 Å and 4 N at 1.71 to 1.76 Å. One H lies between the sites, with 1 Si at 1.41 Å, 3 B at 1.58 Å and 3 N at 1.86 Å. Those two atoms are 1.41 Å apart.", "largest_force_eV_per_Å": 0.01, "triplet_above_the_closed_shell_at_this_structure_and_k_point_eV": 4.64, "nearest_and_most_shifted_atoms": {"columns": "atom, x, y and z (Å from the defect's middle), Bader charge (e), and initial-state shift (eV; B 1s, N 1s and Si 2p) from its own site in the perfect crystal, or for one of the defect's own atoms from its reference", "rows": ["Si1 0.408 0.408 0.408 +3.07 -1.57", "H2 -0.407 -0.408 -0.408 -0.68 –", "B3 0.491 -1.328 -1.328 +2.19 +0.36", "B4 -1.329 -1.328 0.492 +2.19 +0.37", "B5 -1.330 0.493 -1.329 +2.19 +0.36", "N6 1.560 -0.488 -0.487 -2.26 -0.22", "N7 -0.489 1.560 -0.487 -2.26 -0.21", "N8 -0.488 -0.487 1.561 -2.26 -0.21", "N9 1.424 1.425 1.425 -2.24 +0.11", "N10 -0.413 -0.412 -2.271 -2.20 -0.08", "N11 -0.413 -2.272 -0.412 -2.20 -0.08", "N12 -2.272 -0.412 -0.412 -2.20 -0.08", "B13 2.355 0.485 -1.350 +2.20 +0.06", "B14 0.484 2.356 -1.350 +2.20 +0.06", "B15 0.484 -1.350 2.356 +2.20 +0.06", "B16 -1.350 0.485 2.356 +2.20 +0.06", "B17 2.312 2.313 0.485 +2.19 +0.23", "B18 2.312 0.485 2.313 +2.19 +0.23", "B19 0.485 2.313 2.313 +2.19 +0.23"]}, "references": {"Si_B(+1)": "One Si lies on a 4-fold site of B, with 4 N at 1.68 Å."}, "primitive_cell_Å": ["1.8049 -1.8049 0.0000", "-1.8049 0.0000 -1.8049", "1.8049 1.8049 0.0000"], "supercell_matrix": [[-3, 0, 3], [-3, 0, -3], [-3, -6, -3]], "nearest_image_Å": 10.8}, "run_times": ["r²SCAN relaxation in VASP, with core levels and a triplet's single point, 2 runs (216 to 217 atoms): 377 to 553 s each on 16 vCPUs (AMD EPYC, Intel Xeon).", "r²SCAN relaxation of the perfect cell in VASP, with core levels (216 atoms): 154 s on 16 vCPUs (AMD EPYC).", "r²SCAN single point in VASP, and its Bader charges in critic2, 3 runs (216 to 217 atoms): 125 to 182 s each on 16 vCPUs (AMD EPYC).", "r²SCAN single points without a core hole and with each, in VASP, from a semilocal warm-up, 4 runs (216 to 217 atoms): 161 to 410 s each on 16 vCPUs (AMD EPYC).", "HSE06 single point without a core hole, in VASP, from a semilocal warm-up, 3 runs (216 to 217 atoms): 555 to 746 s each on 16 vCPUs (AMD EPYC, Intel Xeon).", "HSE06 single point with a core hole, in VASP, from a semilocal warm-up, 6 runs (216 to 217 atoms): 319 to 676 s each on 16 vCPUs (AMD EPYC, Intel Xeon).", "PBEsol single points without a core hole and with each, in VASP, from a semilocal warm-up, 4 runs (216 to 217 atoms): 101 to 241 s each on 16 vCPUs (AMD EPYC).", "PBEsol single point without a core hole, in VASP, from a semilocal warm-up (216 atoms): 150 s on 16 vCPUs (AMD EPYC)."]}